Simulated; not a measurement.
{"formula": "Co4B6O13", "space_group": "I-43m", "property": "phonon spectrum", "method": {"name": "harmonic phonons by finite displacements in r²SCAN+U", "program": "The DFT code for the forces and phonopy 4.13 for the interpolation, with our own scripts for the force constants and sums", "known_error": "In our tests of r²SCAN on magnetic insulators, mostly with a U, the highest optical frequency at Γ, without any longitudinal shift, was typically 1% from the measured one and at worst 35% (17 crystals), and the entropy, which lacks the spins' part, up to 22% too low (4)."}, "notes": ["The force constants are from frozen waves at 4 distinct wavevectors, on a superlattice that is at least 12 Å across.", "Its magnetic state has less symmetry than its space group, as has any distortion that comes with it, which can split modes, and where it makes two kinds of one named point, the softer is listed.", "The LO–TO splitting is from Born charges and ε∞ found by perturbation theory with PBEsol+U, on the crystal as relaxed in PBEsol+U, with a U of 3.32 eV on Co, so the longitudinal modes and the highest frequency are less sure than the rest.", "The optical frequencies at Γ are without the shift of the longitudinal modes.", "The sums over the modes are given whether or not the crystal survives to each temperature, and leave out anharmonicity, thermal expansion and the spins' part.", "An instability between the calculated wavevectors could be missed, as could a weak one to a uniform strain.", "The Debye temperature is that of a Debye spectrum with the same mean frequency, and can lie far from the usual one, which rests on the sound waves.", "The dispersion's lines are in the reciprocal axes of the conventional cell, and run from Γ up to the wave that doubles the primitive cell. A point with * is interpolated, which is least sure for the lowest branches, and can make a real mode imaginary. At ζ = 0 the longitudinal modes have their shift for that direction. The moments make some equivalent directions unlike. Each line is only one of those, and its indices don't say which.", "The remaining notes are on the crystal's structure and ground state.", "In our tests on oxides, the gap in r²SCAN with a U missed measured ones by 0.5 eV on average, and was about as often too wide as too narrow.", "r²SCAN+U can choose the wrong magnetic order, or give one to a crystal that really has none."], "structure": {"cell": {"a": 7.488}, "sites": [["Co", "8c", 0.1536, 0.1536, 0.1536], ["B", "12d", 0.25, 0.5, 0], ["O", "2a", 0, 0, 0], ["O", "24g", 0.1409, 0.1409, 0.4171]], "relaxed_in": "r²SCAN+U (U = 2.3 eV on Co)", "starting_structure": "a measured one from the Crystallography Open Database"}, "values": {"has_imaginary_modes": false, "highest_frequency_cm-1": 1175, "optical_frequencies_at_gamma_cm-1": [153, 153, 155, 191, 191, 194, 202, 202, 214, 214, 214, 265, 276, 276, 277, 291, 291, 291, 417, 417, 419, 428, 448, 448, 448, 460, 460, 463, 474, 474, 477, 653, 653, 653, 664, 664, 664, 716, 716, 716, 723, 723, 728, 801, 801, 801, 834, 834, 889, 909, 909, 909, 918, 918, 918, 1028, 1029, 1029, 1063, 1063, 1063, 1070, 1070, 1071, 1082, 1082], "highest_longitudinal_frequency_at_gamma_cm-1": 1153, "frequencies_at_zone_boundary_cm-1": {"N": [117, 124, 131, 149, 162, 166, 181, 183, 190, 191, 192, 200, 234, 235, 249, 252, 257, 269, 276, 334, 336, 373, 394, 395, 414, 427, 464, 474, 478, 478, 504, 525, 529, 538, 554, 555, 582, 612, 663, 694, 703, 705, 709, 736, 741, 755, 792, 803, 865, 886, 895, 896, 898, 912, 914, 915, 915, 980, 982, 996, 1007, 1045, 1056, 1082, 1085, 1090, 1090, 1106, 1174], "H": [135, 136, 136, 161, 161, 162, 181, 181, 184, 204, 205, 220, 220, 221, 248, 248, 251, 295, 336, 337, 360, 360, 360, 453, 453, 453, 466, 466, 466, 469, 469, 475, 478, 587, 587, 587, 591, 591, 591, 619, 619, 694, 694, 770, 770, 770, 801, 897, 897, 897, 902, 902, 902, 914, 914, 914, 953, 953, 953, 985, 1008, 1008, 1008, 1035, 1069, 1069, 1167, 1167, 1167]}, "dispersion_cm-1": {"(ζ, 0, 0)": {"ζ = 0": [0, 0, 0, 153, 153, 155, 191, 194, 195, 202, 202, 214, 214, 226, 265, 276, 277, 286, 291, 291, 291, 417, 417, 419, 428, 448, 448, 448, 460, 463, 464, 474, 477, 488, 653, 653, 653, 664, 664, 664, 716, 716, 723, 723, 728, 731, 801, 801, 801, 834, 834, 889, 909, 909, 918, 918, 918, 996, 1028, 1029, 1035, 1063, 1063, 1070, 1070, 1071, 1082, 1082, 1153], "ζ = 1/2*": [102, 102, 157, 162, 163, 164, 177, 178, 179, 195, 199, 216, 217, 217, 245, 258, 260, 265, 308, 331, 331, 367, 402, 420, 420, 436, 446, 466, 472, 472, 488, 513, 519, 519, 567, 567, 614, 650, 650, 660, 669, 711, 717, 747, 747, 760, 767, 853, 853, 876, 888, 894, 899, 899, 919, 919, 921, 983, 983, 1012, 1032, 1034, 1037, 1037, 1066, 1083, 1131, 1131, 1164], "ζ = 1": [135, 136, 136, 161, 161, 162, 181, 181, 184, 204, 205, 220, 220, 221, 248, 248, 251, 295, 336, 337, 360, 360, 360, 453, 453, 453, 466, 466, 466, 469, 469, 475, 478, 587, 587, 587, 591, 591, 591, 619, 619, 694, 694, 770, 770, 770, 801, 897, 897, 897, 902, 902, 902, 914, 914, 914, 953, 953, 953, 985, 1008, 1008, 1008, 1035, 1069, 1069, 1167, 1167, 1167]}, "(ζ, ζ, 0)": {"ζ = 0": [0, 0, 0, 153, 153, 155, 191, 192, 197, 202, 202, 214, 214, 226, 265, 276, 276, 286, 291, 291, 291, 417, 417, 419, 428, 448, 448, 448, 460, 461, 465, 474, 475, 491, 653, 653, 653, 664, 664, 664, 716, 716, 723, 723, 728, 731, 801, 801, 801, 834, 834, 889, 909, 909, 918, 918, 918, 997, 1029, 1029, 1035, 1063, 1063, 1070, 1070, 1071, 1082, 1082, 1153], "ζ = 1/4*": [72, 75, 133, 157, 157, 159, 177, 187, 190, 191, 198, 208, 212, 224, 256, 261, 267, 268, 300, 315, 315, 387, 410, 415, 421, 436, 442, 465, 466, 481, 484, 491, 500, 504, 593, 601, 632, 637, 670, 686, 705, 714, 715, 737, 737, 743, 788, 801, 831, 862, 871, 891, 902, 904, 915, 919, 922, 993, 1007, 1011, 1026, 1030, 1066, 1074, 1077, 1088, 1090, 1097, 1163], "ζ = 1/2": [117, 124, 131, 150, 162, 164, 182, 183, 187, 191, 191, 201, 234, 235, 249, 253, 258, 270, 276, 334, 336, 373, 394, 395, 414, 427, 467, 468, 478, 481, 504, 525, 528, 538, 554, 555, 582, 612, 663, 694, 703, 705, 709, 736, 741, 755, 792, 803, 865, 886, 895, 896, 898, 912, 914, 915, 915, 980, 982, 995, 1007, 1045, 1056, 1082, 1085, 1090, 1090, 1106, 1175]}, "(ζ, ζ, ζ)": {"ζ = 0": [0, 0, 0, 153, 153, 155, 191, 192, 196, 202, 202, 214, 214, 226, 265, 276, 277, 286, 291, 291, 291, 417, 417, 419, 428, 448, 448, 448, 460, 462, 465, 474, 476, 490, 653, 653, 653, 664, 664, 664, 716, 716, 723, 723, 728, 731, 801, 801, 801, 834, 834, 889, 909, 909, 918, 918, 918, 997, 1029, 1029, 1035, 1063, 1063, 1070, 1070, 1071, 1082, 1082, 1153], "ζ = 1/2*": [139, 139, 144, 144, 145, 159, 159, 159, 207, 207, 210, 222, 222, 223, 228, 229, 262, 291, 317, 317, 317, 384, 384, 398, 398, 398, 469, 469, 475, 507, 507, 507, 551, 566, 566, 566, 586, 624, 624, 624, 712, 712, 712, 740, 740, 798, 798, 798, 875, 875, 875, 901, 901, 901, 903, 914, 914, 996, 996, 996, 1024, 1024, 1073, 1073, 1073, 1096, 1096, 1096, 1166], "ζ = 1": [135, 136, 136, 161, 161, 162, 181, 181, 184, 204, 205, 220, 220, 221, 248, 248, 251, 295, 336, 337, 360, 360, 360, 453, 453, 453, 466, 466, 466, 469, 469, 475, 478, 587, 587, 587, 591, 591, 591, 619, 619, 694, 694, 770, 770, 770, 801, 897, 897, 897, 902, 902, 902, 914, 914, 914, 953, 953, 953, 985, 1008, 1008, 1008, 1035, 1069, 1069, 1167, 1167, 1167]}}, "density_of_states": {"bin_width_cm-1": 100, "percent_of_modes": [1, 15, 11, 7, 11, 8, 6, 9, 8, 9, 11, 4]}, "mean_frequency_cm-1": 591, "mean_frequency_by_element_cm-1": {"Co": 218, "B": 849, "O": 587}, "debye_temperature_of_the_mean_frequency_K": 1134, "widest_gap_cm-1": 0, "zero_point_energy_meV_per_atom": 110.0, "vibrational_free_energy_meV_per_atom": {"50 K": 110, "100 K": 109, "200 K": 105, "298 K": 96, "600 K": 40, "1000 K": -82}, "vibrational_entropy_J_per_K_mol_atoms": {"50 K": 0.3, "100 K": 2.0, "200 K": 6.6, "298 K": 11.3, "600 K": 23.5, "1000 K": 34.7}, "isochoric_heat_capacity_J_per_K_mol_atoms": {"50 K": 1.1, "100 K": 4.2, "200 K": 9.6, "298 K": 13.8, "600 K": 20.6, "1000 K": 23.1}, "isochoric_specific_heat_at_298_K_J_per_g_K": 0.625, "mean_on_site_force_constant_N_per_m": {"Co": 212, "B": 501, "O": 395}, "rms_displacement_along_one_axis_at_298_K_Å": {"Co": 0.066, "B": 0.06, "O": 0.067}, "rms_displacement_along_one_axis_at_0_K_Å": {"Co": 0.039, "B": 0.048, "O": 0.049}}, "ground_state": {"method": "r²SCAN+U", "program": "dft", "energy_above_hull_meV_per_atom": 0, "magnetic_order": "antiferromagnetic"}, "notes_on_the_results": {"notes": ["The zone's boundary is listed only where a wave doubles the cell. The softest mode there has 60% of its kinetic energy on Co, 30% on O and 10% on B.", "The spectrum has no gap wider than 6 cm⁻¹.", "The forces are those of its calculated antiferromagnetic order at 0 K."]}, "run_times": {"this_property": ["r²SCAN+U single point (23 atoms, 4×4×4 k-mesh, spin-polarised): 38 s on 4 vCPUs (AMD EPYC).", "r²SCAN+U single point, 87 runs (spin-polarised): from 17 s (23 atoms, 4×4×4 k-mesh) to 61 s (46 atoms, 32 k-points) on 16 vCPUs (AMD EPYC), summing to 56 min.", "PBEsol+U single point, 4 runs (23 atoms, spin-polarised): from 11 s (3×3×3 k-mesh, light settings) to 20 s (4×4×4 k-mesh) on 4 vCPUs (AMD EPYC), summing to 60 s.", "PBEsol+U single point (23 atoms, 192 k-points, spin-polarised): 21 s on 16 vCPUs (AMD EPYC).", "PBEsol+U search for the lowest filling of the orbitals, 2 runs (23 atoms, spin-polarised, light settings): 12 s (16 k-points) and 34 s (3×3×3 k-mesh) on 4 vCPUs (AMD EPYC).", "PBEsol+U relaxation (23 atoms, 4×4×4 k-mesh, spin-polarised, 6 steps): 17 s on 16 vCPUs (AMD EPYC).", "PBEsol+U single point with band energies, 2 runs (23 atoms, 192 k-points, spin-polarised): 27 s (bands at 57 k-points) and 32 s (bands at 27 k-points) on 16 vCPUs.", "PBEsol+U DFPT permittivity and Born charges with their ground state (23 atoms, 45 k-points, spin-polarised): 1.9 min on 16 vCPUs (AMD EPYC).", "phonopy, phonon spectrum and thermal properties from given force constants (23 atoms): 6 s on 4 vCPUs (AMD EPYC).", "phonopy, phonon density of states from given force constants (23 atoms): 3 s on 4 vCPUs (AMD EPYC).", "phonopy, phonon dispersion from given force constants (23 atoms): 2 s on 4 vCPUs (AMD EPYC).", "Together these used 16 vCPU-hours."]}}